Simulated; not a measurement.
{"formula": "BaAg6Sn4", "space_group": "P-6m2", "property": "Mössbauer parameters", "of": {"nucleus": "119Sn"}, "method": {"name": "r²SCAN", "program": "dft", "known_error": "In our tests its isomer shifts missed 27 measured ones by 0.12 mm/s on average, and its splittings were typically a quarter off, and too large for tin(II)."}, "notes": ["The parameters are for atoms at rest. Velocities are for the γ ray of 23.87 keV. The splitting has the sign of eQVzz, for the excited level's tabulated quadrupole moment Q of −132 mb (Stone, IAEA, INDC(NDS)-0833, 2021). A site's number counts its element's sites in the structure's order.", "The isomer shift is against CaSnO₃ or SnO₂, from the density at the nucleus by a straight line that is fitted to the measured shifts of 27 sites. How well it ranks similar crystals hasn't been tested.", "Spin–orbit coupling is left out, which can move the gradients at and beside Sn. In our tests it moved some heavy elements' by next to nothing, and Bi's in Bi₂Se₃ by over half.", "The remaining notes are on the crystal's structure and ground state.", "r²SCAN puts grey tin, the reference for Sn, about 0.1 eV per atom too far below white tin, the metal (against the real difference in Mehl et al., arXiv:2010.07168). So a metal's formation energy can be about 0.1 eV too high for each Sn atom, as our fit to measured intermetallics also finds, with a wide scatter. That changes its energy above the hull only where elemental Sn is a competing phase."], "structure": {"cell": {"a": 7.948, "c": 4.664}, "sites": [["Ba", "1a", 0, 0, 0], ["Ag", "3j", 0.5416, 0.4584, 0], ["Ag", "3k", 0.2097, 0.7903, 0.5], ["Sn", "1c", "1/3", "2/3", 0], ["Sn", "3k", 0.8013, 0.1987, 0.5]], "relaxed_in": "r²SCAN", "starting_structure": "a calculated one from the Alexandria database"}, "values": {"sites": {"Sn1": {"isomer_shift_mm_per_s": 1.93, "quadrupole_splitting_mm_per_s": 0.27, "Vzz_1e21_V_per_m2": -3.23, "asymmetry": 0, "Vzz_axis": "along c"}, "Sn2": {"isomer_shift_mm_per_s": 2.16, "quadrupole_splitting_mm_per_s": -0.4, "Vzz_1e21_V_per_m2": 4.75, "asymmetry": 0.29, "Vzz_axis": "at right angles to c"}}, "mean_isomer_shift_mm_per_s": 2.1}, "ground_state": {"method": "r²SCAN", "program": "dft", "energy_above_hull_meV_per_atom": 88, "magnetic_order": "none"}, "notes_on_the_results": {"notes": ["At Sn2, a coarser mesh of k-points changes the quadrupole splitting by 0.04 mm/s.", "By Löwdin's projections, Sn1's valence shell holds 1.61 s and 3.36 p electrons, of which the p orbital along the axis of Vzz holds 1.16 electrons, and the two across it 1.10 each on average; Sn2's valence shell holds 1.55 s and 2.98 p electrons, of which the p orbital along the axis of Vzz holds 0.89 electrons, and the two across it 1.05 each on average. These counts move charge from anions to cations, so they compare only between sites with like neighbours, and to about 0.03 electron. In our tests an imbalance of under 0.2 electron followed the gradient poorly. In a few test crystals an s electron was worth about +3.6 mm/s of shift, and a p electron −0.4."]}, "run_times": {"this_property": ["r²SCAN single point with electric field gradients (11 atoms, 896 k-points): 11 s on 16 vCPUs (AMD EPYC).", "r²SCAN single point with electric field gradients (11 atoms, 539 k-points): 35 s on 4 vCPUs (AMD EPYC).", "r²SCAN single point (11 atoms, 539 k-points): 56 s on 4 vCPUs (AMD EPYC).", "Together these used 9.0 vCPU-minutes."]}}